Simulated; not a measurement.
{"material": "amorphous Al₇₀Hf₂₂Si₈ oxynitride with 34% N", "family": "amorphous high-κ oxides", "design": {"base": "Al", "second": "Hf", "second_percent": 22, "third": "Si", "third_percent": 8, "fourth": null, "fourth_percent": 0, "nitrogen": 34}, "nominal_atomic_percent": {"Al": 29.04, "Hf": 9.13, "N": 19.89, "O": 38.62, "Si": 3.32}, "method": "One cell of this glass, which learned potentials quenched from the melt and DFT then relaxed. One cell's values scatter about the glass's. Springs kept the hot anions from pairing. So fast a quench leaves more disorder than a real glass has, and the composition may really crystallise or unmix. VASP then calculated the cells in r²SCAN+rVV10 at one k-point, without spin. A cell counts as relaxed if no force is over 0.15 eV/Å. A learned potential proposes how the ions follow a strain or a field, and directions in which it slides are pinned. That can leave one cell's modulus a fifth too high. The moduli are Voigt's averages, an upper bound. Neighbours are counted within 1.32 times the cation's usual distance to its three nearest anions, and their means are over the cations. The mean bond length averages each kind of bond's median. The formation energy is from the elements' crystals and molecules, whose runs had their own cutoff and k-meshes, with no correction. The electrons' responses are plain r²SCAN's. The spectrum is of independent electrons on a finer mesh, with the empty bands raised by HSE06's shift. Tauc's line is fitted where α is 30,000 to 200,000 per cm, and no gap is given where it ends well below the cells' lowest transitions. The index is at 633 nm, from ε∞ in a finite field, with that spectrum's dispersion.", "check_against_measurements": {"summary": "Against measurements on dense films and bulk glasses of oxides and oxynitrides, this method's mean error, and its root-mean-square error in a change, were: density 1% low and 5% (45 cases); Young's modulus 18% low and 21% (29 cases); index 1% high and 3% (34 cases); dielectric constant κ 3% low and 37% (76 cases); Tauc gap 13% low and 23% (31 cases, and 1 with no value). Over amorphous materials of all sorts, they were 1% high and 2% for 50 bond lengths, and 1% high and 13% for 53 coordination numbers. No formation energy or thermal conductivity was compared.", "properties": {"density": {"bar": "met", "least_change_taken_as_resolved": "12%"}, "Young's modulus": {"bar": "missed, with an error in a change of 21% (23% among films), against a bar of 11% and 64% for predicting no change", "least_change_taken_as_resolved": "26%"}, "refractive index": {"bar": "missed, with an error in a change of 4.1% among films, against a bar of 3.5% and 19% for predicting no change", "least_change_taken_as_resolved": "7%"}, "dielectric constant κ": {"bar": "missed, with an error in a change of 37% (45% among films), against a bar of 15% and 90% for predicting no change", "least_change_taken_as_resolved": "57%"}, "Tauc gap": {"bar": "missed, with an error in a change of 23%, against a bar of 9% and 39% for predicting no change", "least_change_taken_as_resolved": "26%"}, "mean bond length": {"bar": "missed, with an error in a change of 2.7% among films, against a bar of 2% and 22% for predicting no change", "least_change_taken_as_resolved": "4%"}, "mean coordination number": {"bar": "missed, with an error in a change of 13% (15% among films), against a bar of 10% and 69% for predicting no change", "least_change_taken_as_resolved": "17%"}}}, "atoms_in_the_cell": {"Al": 28, "Hf": 10, "N": 20, "O": 38, "Si": 3}, "density_g_per_cm3": 5.212, "youngs_modulus_gpa": 145.41, "mean_coordination": 4.732, "mean_bond_length_angstrom": 1.931, "formation_energy_ev_per_atom": -2.611, "static_dielectric_constant": 12.895, "refractive_index": 1.985, "tauc_gap_ev": 4.03, "bulk_modulus_gpa": 126.446, "shear_modulus_gpa": 55.571, "electronic_dielectric_constant": 3.819, "hse06_gap_between_levels_at_gamma_ev": 3.996, "failures": [], "structure_from_the_learned_potential": {"cubic_cell_side_angstrom": 10.392, "positions_angstrom": {"Al": [[4.939, 8.669, 1.935], [1.45, 2.767, 2.575], [3.771, 0.688, 7.678], [8.158, 7.799, 1.948], [4.202, 5.783, 8.817], [4.981, 3.339, 0.717], [3.258, 5.607, 1.411], [1.077, 5.961, 7.978], [9.168, 3.62, 2.394], [3.845, 6.242, 4.585], [3.075, 8.775, 6.659], [6.69, 5.042, 7.236], [4.613, 3.668, 6.52], [5.092, 10.257, 5.035], [8.73, 6.486, 7.577], [0.763, 0.249, 7.539], [6.831, 7.246, 4.84], [2.5, 1.835, 5.78], [9.888, 2.324, 4.953], [6.646, 5.352, 2.912], [7.671, 4.802, 0.038], [7.852, 9.336, 6.685], [0.025, 5.985, 0.353], [7.503, 1.741, 0.822], [9.746, 0.565, 2.267], [5.396, 0.507, 9.906], [6.546, 2.527, 3.448], [6.861, 7.311, 9.358]], "Hf": [[9.241, 5.195, 4.868], [0.273, 8.022, 5.458], [3.299, 8.223, 9.976], [1.313, 7.549, 2.496], [2.564, 3.094, 9.194], [2.61, 10.354, 3.382], [7.513, 10.093, 3.813], [7.39, 1.873, 8.014], [9.661, 8.76, 9.644], [1.553, 0.319, 0.416]], "N": [[3.452, 2.529, 7.214], [10.305, 6.357, 6.592], [9.147, 2.105, 1.32], [1.26, 2.604, 0.342], [3.883, 4.546, 10.189], [9.444, 4.486, 0.626], [9.251, 3.591, 6.198], [0.127, 3.557, 3.624], [3.458, 0.076, 5.866], [1.125, 4.138, 8.169], [6.442, 9.003, 5.408], [9.345, 2.543, 8.803], [7.748, 3.974, 3.516], [7.597, 6.077, 6.06], [7.515, 5.603, 8.793], [2.918, 2.114, 3.99], [1.132, 0.949, 2.41], [0.695, 1.728, 6.376], [5.225, 3.591, 2.597], [2.552, 9.213, 1.562]], "O": [[1.341, 9.106, 6.816], [3.704, 9.302, 8.238], [2.734, 4.055, 2.338], [7.937, 8.118, 8.025], [4.246, 7.129, 1.188], [1.7, 6.238, 0.832], [10.172, 6.69, 9.121], [2.638, 6.627, 8.585], [7.162, 0.746, 9.862], [2.869, 6.412, 3.14], [9.663, 9.975, 8.127], [6.936, 5.848, 1.234], [3.97, 4.393, 4.914], [10.025, 10.254, 0.522], [5.445, 0.869, 8.181], [4.296, 1.8, 0.113], [1.465, 8.906, 4.055], [8.973, 9.362, 2.626], [7.966, 6.688, 3.485], [4.903, 9.456, 0.308], [9.906, 7.341, 1.362], [4.55, 9.712, 3.383], [1.361, 8.889, 9.681], [0.184, 6.647, 3.945], [8.983, 8.973, 5.366], [5.515, 6.339, 4.01], [6.079, 1.307, 4.657], [6.814, 1.151, 2.297], [3.285, 7.315, 5.788], [2.079, 0.909, 8.712], [5.144, 7.213, 9.153], [9.041, 1.112, 3.958], [6.62, 8.621, 2.504], [6.346, 3.313, 6.95], [7.861, 8.147, 0.149], [6.719, 3.259, 0.165], [7.849, 0.681, 6.668], [4.878, 5.237, 7.299]], "Si": [[3.782, 3.473, 3.494], [10.31, 3.114, 7.436], [9.991, 2.889, 10.385]]}}, "structure_relaxed_by_dft": {"cubic_cell_side_angstrom": 10.383, "positions_angstrom": {"Al": [[4.96, 8.655, 1.94], [1.439, 2.776, 2.564], [3.787, 0.692, 7.662], [8.159, 7.798, 1.959], [4.198, 5.788, 8.806], [4.977, 3.331, 0.709], [3.259, 5.603, 1.417], [1.075, 5.962, 7.972], [9.145, 3.619, 2.393], [3.842, 6.238, 4.585], [3.065, 8.767, 6.667], [6.679, 5.041, 7.228], [4.605, 3.666, 6.509], [5.079, 10.23, 5.031], [8.724, 6.474, 7.576], [0.753, 0.254, 7.538], [6.831, 7.243, 4.846], [2.5, 1.821, 5.767], [9.879, 2.336, 4.951], [6.644, 5.358, 2.916], [7.66, 4.795, 0.042], [7.86, 9.335, 6.701], [0.026, 5.978, 0.354], [7.501, 1.729, 0.82], [9.736, 0.56, 2.262], [5.41, 0.491, 9.88], [6.533, 2.518, 3.443], [6.852, 7.303, 9.359]], "Hf": [[9.239, 5.2, 4.854], [0.276, 8.022, 5.46], [3.292, 8.219, 9.973], [1.303, 7.541, 2.494], [2.576, 3.085, 9.184], [2.601, 10.337, 3.363], [7.524, 10.092, 3.846], [7.399, 1.875, 7.987], [9.638, 8.745, 9.624], [1.528, 0.318, 0.401]], "N": [[3.45, 2.517, 7.202], [10.295, 6.355, 6.588], [9.144, 2.103, 1.325], [1.265, 2.605, 0.342], [3.886, 4.549, 10.181], [9.434, 4.479, 0.625], [9.243, 3.593, 6.202], [0.117, 3.57, 3.621], [3.448, 0.068, 5.858], [1.145, 4.137, 8.151], [6.431, 8.994, 5.425], [9.357, 2.531, 8.796], [7.727, 3.967, 3.521], [7.595, 6.074, 6.06], [7.503, 5.596, 8.789], [2.911, 2.108, 3.979], [1.128, 0.962, 2.396], [0.701, 1.728, 6.364], [5.209, 3.576, 2.59], [2.535, 9.2, 1.546]], "O": [[1.335, 9.102, 6.817], [3.698, 9.309, 8.242], [2.727, 4.06, 2.333], [7.929, 8.108, 8.03], [4.25, 7.125, 1.196], [1.701, 6.234, 0.831], [10.155, 6.677, 9.115], [2.632, 6.629, 8.59], [7.176, 0.744, 9.838], [2.866, 6.408, 3.142], [9.63, 9.968, 8.096], [6.929, 5.838, 1.24], [3.955, 4.392, 4.909], [9.991, 10.246, 0.505], [5.466, 0.863, 8.153], [4.304, 1.798, 0.073], [1.45, 8.904, 4.044], [8.979, 9.352, 2.637], [7.968, 6.677, 3.49], [4.912, 9.448, 0.318], [9.894, 7.328, 1.368], [4.541, 9.686, 3.378], [1.342, 8.882, 9.651], [0.184, 6.64, 3.95], [8.967, 8.955, 5.361], [5.514, 6.331, 4.015], [6.059, 1.291, 4.644], [6.815, 1.145, 2.295], [3.26, 7.306, 5.79], [2.065, 0.922, 8.705], [5.136, 7.22, 9.145], [9.046, 1.118, 3.954], [6.631, 8.614, 2.53], [6.337, 3.308, 6.938], [7.854, 8.132, 0.164], [6.717, 3.251, 0.173], [7.846, 0.692, 6.62], [4.865, 5.231, 7.29]], "Si": [[3.769, 3.466, 3.489], [10.312, 3.111, 7.429], [9.99, 2.883, 10.382]]}}, "run_times": ["melt and quench on the learned potential PET-MAD-S 1.6 (with VASP's single points, to correct its pressure), 6 runs (99 to 101 atoms): 6,089 to 6,901 s each on 4 vCPUs (AMD EPYC, Intel Xeon).", "r²SCAN+rVV10 relaxation in VASP, 6 runs (99 to 101 atoms): 193 to 467 s each on 16 vCPUs (AMD EPYC, Intel Xeon).", "r²SCAN response to a field in VASP, 4 runs (99 to 101 atoms): 816 to 1,156 s each on 16 vCPUs (AMD EPYC).", "r²SCAN+rVV10 force constants in VASP, 4 runs (99 to 101 atoms): 428 to 696 s each on 16 vCPUs (AMD EPYC).", "r²SCAN+rVV10 elastic constants in VASP, 6 runs (99 to 101 atoms): 521 to 914 s each on 16 vCPUs (AMD EPYC, Intel Xeon).", "HSE06 levels in VASP, 4 runs (99 to 101 atoms): 102 to 170 s each on 16 vCPUs (AMD EPYC, Intel Xeon).", "r²SCAN optical spectrum in VASP, 4 runs (99 to 101 atoms): 558 to 768 s each on 16 vCPUs (AMD EPYC)."]}